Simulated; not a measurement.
{"formula": "NaLiGe4O9", "space_group": "Pca2_1", "property": "elastic stiffness", "method": {"name": "r²SCAN, from the stresses under strains of about 1% with the atoms relaxed, at 0 K", "program": "dft", "known_error": "In our tests of r²SCAN on semiconductors and insulators without moments, the bulk modulus was typically 6% from the measured one (167 crystals), and the shear modulus 4%, mostly too high (57)."}, "notes": ["The constants are the independent ones, in Voigt's notation, with x along a and y in the plane of a and b.", "The first three moduli are a polycrystal's, as Hill's means of Reuss's and Voigt's bounds, and they give the sound speeds and the Debye temperature. The hydrostatic bulk modulus is a single crystal's, in the limit of zero pressure. The minimum conductivity is Cahill's estimate of what vibrations alone would carry in the same solid fully disordered, at high temperature, and isn't the crystal's.", "An elastically stable crystal can still have unstable vibrations.", "The remaining notes are on the crystal's structure and ground state.", "The gap in r²SCAN is typically 20 to 30% too narrow, by our tests."], "values": {"bulk_modulus_GPa": 98.0, "shear_modulus_GPa": 50.2, "young_modulus_GPa": 129, "poisson_ratio": 0.28, "elastically_stable": true, "elastic_constants_GPa": {"C11": 144, "C12": 63.1, "C13": 66.1, "C22": 190, "C23": 68.4, "C33": 158, "C44": 54.4, "C55": 45.9, "C66": 54.3}, "density_g_per_cm3": 4.43, "hydrostatic_bulk_modulus_GPa": 97.3, "bulk_modulus_bounds_GPa": [97.3, 98.6], "shear_modulus_bounds_GPa": [49.8, 50.6], "universal_anisotropy_index": 0.09, "bulk_over_shear_modulus": 1.95, "young_moduli_along_x_y_z_GPa": [109, 150, 118], "linear_compressibilities_along_x_y_z_per_TPa": [4.21, 2.62, 3.44], "longitudinal_sound_speed_km_per_s": 6.1, "transverse_sound_speed_km_per_s": 3.37, "mean_sound_speed_km_per_s": 3.75, "debye_temperature_K": 493, "minimum_lattice_thermal_conductivity_W_per_m_K": 1.4}, "structure": {"cell": {"a": 15.944, "b": 4.678, "c": 9.342}, "sites": [["Na", "4a", 0.0457, 0.0258, 0], ["Li", "4a", 0.2368, 0.9628, 0.2145], ["Ge", "4a", 0.098, 0.5094, 0.2717], ["Ge", "4a", 0.0953, 0.4928, 0.6891], ["Ge", "4a", 0.155, 0.9986, 0.48], ["Ge", "4a", 0.2063, 0.5004, 0.9787], ["O", "4a", -0.0035, 0.6583, 0.7175], ["O", "4a", 0.0712, 0.772, 0.395], ["O", "4a", 0.0729, 0.2234, 0.5662], ["O", "4a", 0.1309, 0.3551, 0.8572], ["O", "4a", 0.1429, 0.6718, 0.1141], ["O", "4a", 0.163, 0.2254, 0.3159], ["O", "4a", 0.1638, 0.7654, 0.642], ["O", "4a", 0.2377, 0.7652, 0.3915], ["O", "4a", 0.2416, 0.222, 0.5632]], "relaxed_in": "r²SCAN", "starting_structure": "a measured one from the Crystallography Open Database"}, "ground_state": {"method": "r²SCAN", "program": "dft", "energy_above_hull_meV_per_atom": 0, "magnetic_order": "none"}, "run_times": {"this_property": ["r²SCAN relaxation in a fixed cell for the elastic constants, 7 runs (60 atoms, 30 k-points): from 24 s (1 step) to 2.2 min (5 steps) on 16 vCPUs (Intel Xeon), summing to 10 min."]}}